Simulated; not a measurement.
{"film": "amorphous In–Ga–Zn oxide (In:Ga:Zn = 4:1:1)", "defect": "one added H", "method": "Plane-wave PAW DFT in VASP 6.6.1, with the potentials In_d, Ga_d_GW, Zn, O and H, at 450 eV, in a periodic amorphous cell of about 72 metal atoms, made self-consistent at the one k-point (¼, ¼, ¼). Each run begins with a rough one in PBEsol, which in a charged cell gives a BRMIX warning, as it starts from neutral atoms. Every run is a single point at a structure that r²SCAN relaxed in our DFT code, in a cell that a learned potential had quenched. A defect's structure is a minimum from a search about one site. It needn't be the lowest there, nor its charge the stable one. The cell has one defect for about 100 O, and a uniform background cancels any charge. Its O are matched to the perfect film's by the least movement, which also names any vacant site, and a distance from the defect is from the nearest of that site and its H. r²SCAN and LAK are meta-GGAs, and HSE06 is a screened hybrid. A shift is a core electron's binding energy, as XPS sees it, less its element's mean in the perfect cell. An initial-state shift has no hole, and is that of the depth of r²SCAN's 1s level, for the metals too. A shift with the hole comes from the cost in total energy of taking an electron from one atom's O 1s, In 3d, Ga 2p or Zn 2p shell and out of the cell, while the valence electrons relax, without spin, and the atoms and the other core electrons are held. That cost less the 1s level's depth is set against its mean over eight O, or two atoms of that metal, drawn at random from the perfect cell, and the difference is added to the initial-state shift. A defect's cell is aligned with the perfect one on the levels of the half of the atoms that lie furthest from the defect. The atoms described are any hydroxyl's O, the nearest metal to any H on metal and, where electrons are trapped, the nearby metal or pair of metals whose spheres gain most s electrons in r²SCAN. Beside an H, those must also match the metals that hold the electrons in our DFT code. If that leaves no O or no metal, the most changed one is added, which is that within 4 Å whose 1s level the defect moves most, up or down. In, Ga and Zn count as bonded to O within 2.65, 2.35 and 2.5 Å, and to H within 2.45, 2.2 and 2.25, and H to O within 1.3.", "film's_making": "The film is modelled by 7 cubic, periodic and stoichiometric cells of 174 atoms, with no surface and no hydrogen of their own. A learned potential cooled each from a melt, at 10 K/ps from 1,900 to 700 K, at no pressure. 1 more of this film's cells was dropped for beginning to crystallise. r²SCAN relaxed the cells to zero pressure, though a cube keeps a shear stress of about 1 GPa, and aged them: it put a vacancy (neutral, and +2) or a proton at each O, or a hydride beside each metal atom, relaxed, undid that and relaxed again, and kept any form that was over 0.04 eV lower with no O–O or metal–metal bond. A wider search can still find lower ones. A sputtered or ALD film isn't made so, and its structure may differ.", "known_errors": "An initial-state shift can have the wrong sign beside a defect: in our first 450 or so defects, r²SCAN's hole added 0.4 to 1.0 eV at a hydroxyl, and took 0.3 to 1.0 eV from a metal with trapped electrons, 0.2 ± 0.1 from a hydride's metal and 0.1 ± 0.2 from an O beside a vacancy. Beside a charged defect that was alone, with no free carriers, the shifts would be roughly 0.2 eV higher for each positive charge and lower for each negative one, which can be 100% of them, and that isn't added. The few drawn atoms leave the zero of the shifts with a hole unsure by about 0.04 eV, or 8% of a shift of 0.5 eV. In five defects' cells, a cutoff of 600 eV or four k-points moved r²SCAN's shifts by at most 0.01 eV, or 2% of their mean size. Between gases, such shifts were within about 5% of those of PySCF with all electrons, though each metal had only two or three gases. No larger cell was tried, and no second code has repeated a film.", "lab_check": "Against hydroxyls' measured O 1s shifts in eight crystalline hydroxides and oxyhydroxides, r²SCAN's were 14% (0.16 eV) off on average, mostly too small, which passes our bar of 25%. LAK's and HSE06's were 12% off. In amorphous InGaZnO₄, ZnGa₂O₄ and ZnAl₂O₄, seven separations of O 1s from a metal's line, less the same in that metal's own oxide, were 92% (0.23 eV) off in r²SCAN, which misses that bar, though the sources themselves scatter by 0.1 to 0.3 eV. The shifts of metal–metal bonds in GaSe and InSe had the right sign and were 33% too small, but are too few for a test. No shift at a vacancy or a hydride was checked.", "series": "XPS shifts: added H atoms in amorphous In–Ga–Zn oxide (In:Ga:Zn = 4:1:1)", "cell": {"name": "cell 7, site 169", "atoms_with_no_defect": "In48 Ga12 Zn12 O102", "side_Å": 13.24, "film's_density_g/cm³": 6.37}, "charge": "−1", "hydrogen_is": "a hydroxyl", "atoms_within_4_Å_of_the_defect_or_described_below,_by_their_numbers_in_this_cell,_xyz_in_Å": "H 174: 0.00 0.00 0.00; O 120: -0.55 -0.79 -0.11; Ga 50: 0.59 -2.15 -0.84; O 169: 1.39 1.80 -0.93; In 46: -1.68 -0.90 1.86; In 45: 1.85 1.58 1.15; O 152: -1.25 1.06 2.28; O 92: 2.00 -1.24 -1.54; In 10: -2.48 0.48 -1.32; O 167: -0.72 1.07 -2.58; O 132: -2.01 2.28 -0.33; In 33: 1.27 0.35 -2.77; O 138: 0.13 -1.55 2.79; In 1: -0.38 2.89 -1.46; O 170: -3.23 0.00 0.65; O 148: 1.10 -3.30 0.45; O 85: -2.62 -1.42 -2.14; In 29: 1.69 -0.19 3.37; O 153: -0.23 -3.11 -2.16; O 154: 1.04 3.45 1.64; In 17: -3.07 2.07 1.50", "about_this_form": ["Its H is bonded as at charge +1, and metals nearby trap the two further electrons. Except in Ga-rich films with no In, such forms nearly always lie over their site's form at +1 in HSE06, even with the Fermi level at the conduction edge.", "The film doesn't go back once this defect is undone, so its changes include a lasting rearrangement."], "atoms": [{"line": "O 1s of atom 120", "is": "a hydroxyl's O", "neighbours_(and_how_many_O_each_metal_has)": "Ga at 1.91 Å (4 O), In at 2.28 Å (5 O), In at 2.61 Å (6 O); H at 0.970 Å", "from_the_defect_Å": 0.97, "in_the_perfect_film": "Ga at 1.86 Å (4 O), In at 2.16 Å (5 O), In at 2.35 Å (6 O), In at 2.44 Å (6 O)", "moved_from_there_Å": 0.19, "initial-state_shift_in_r²SCAN_eV": 1.82, "of_which_the_change_from_the_perfect_film_eV": 1.33, "shift_with_the_hole_eV": {"r²SCAN": 2.72, "LAK": 2.91, "HSE06": 2.78}}, {"line": "In 3d of atom 45", "is": "a metal with a share of the trapped electrons", "neighbours": "O at 2.09, 2.13 and 2.16 Å; nearest metal In at 2.85 Å", "from_the_defect_Å": 2.69, "in_the_perfect_film": "O at 2.06, 2.17, 2.18, 2.21, 2.22 and 2.44 Å; nearest metal In at 3.06 Å", "moved_from_there_Å": 1.38, "s_electrons_gained_in_r²SCAN": 0.18, "initial-state_shift_in_r²SCAN_eV": 1.06, "of_which_the_change_from_the_perfect_film_eV": 0.86, "shift_with_the_hole_eV": {"r²SCAN": 0.61, "LAK": 0.58, "HSE06": 0.64}}, {"line": "In 3d of atom 29", "is": "a metal with a share of the trapped electrons", "neighbours": "O at 2.09, 2.11 and 2.15 Å; nearest metal In at 2.85 Å", "from_the_defect_Å": 3.78, "in_the_perfect_film": "O at 2.03, 2.05, 2.07 and 2.10 Å; nearest metal Ga at 3.38 Å", "moved_from_there_Å": 0.29, "s_electrons_gained_in_r²SCAN": 0.07, "initial-state_shift_in_r²SCAN_eV": 0.93, "of_which_the_change_from_the_perfect_film_eV": 0.53, "shift_with_the_hole_eV": {"r²SCAN": 0.5, "LAK": 0.44, "HSE06": 0.53}}], "other_atoms_within_4_Å": {"columns": "the atom (and its neighbours), its distance from the defect in Å, its initial-state shift in r²SCAN, and the change in that from the perfect film, in eV", "rows": ["Ga 50 (4 O) 2.38 0.36 0.48", "O 169 (In4) 2.46 0.47 0.38", "In 46 (5 O) 2.66 0.19 0.05", "O 152 (In3, was In4) 2.81 -0.09 -0.50", "O 92 (In2Ga) 2.82 0.65 0.30", "In 10 (6 O) 2.85 0.29 0.04", "O 167 (In4) 2.89 0.12 0.18", "O 132 (In4) 3.05 -0.30 -0.40", "In 33 (5 O) 3.06 0.48 0.23", "O 138 (In2Ga) 3.20 0.48 0.16", "In 1 (6 O) 3.26 0.06 0.20", "O 170 (In4) 3.30 0.18 -0.28", "O 148 (InGaZn) 3.51 0.53 0.30", "O 85 (In3, was In4) 3.67 0.33 -0.13", "O 153 (InGaZn) 3.79 0.48 0.31", "O 154 (In2Ga) 3.96 0.61 0.38", "In 17 (6 O) 3.99 -0.22 -0.51"]}, "initial-state_shifts_in_r²SCAN_of_the_cell's_101_O_other_than_a_hydroxyl's": {"mean_change_from_the_perfect_film_of_the_11_within_4_Å_eV": 0.06, "greatest_eV": {"here": 0.79, "at_the_same_sites_in_the_perfect_film": 0.93}, "number_over_+0.8_eV": {"here": 0, "at_the_same_sites_in_the_perfect_film": 1}}, "rough_addition_to_the_shifts_beside_the_defect_if_it_were_alone,_with_no_background_or_free_carriers,_as_a_point_charge_in_the_film's_calculated_static_permittivity_eV": -0.18, "mean_seconds_for_one_hole_on_16_vCPUs,_with_the_last_two_starting_from_r²SCAN's_orbitals": {"the start in PBEsol": 333, "r²SCAN": 501, "LAK": 692, "HSE06": 3175}, "run_times": ["r²SCAN ground state, with core levels and field gradients, in VASP, 2 runs (174 to 175 atoms): 529 to 1,094 s each on 16 vCPUs (AMD EPYC, Intel Xeon).", "single points with a core hole in r²SCAN, then LAK, then HSE06, in VASP, 3 runs (175 atoms): 4,233 to 5,467 s each on 16 vCPUs (AMD EPYC).", "LAK ground state, with core levels and field gradients, in VASP (175 atoms): 996 s on 16 vCPUs (AMD EPYC).", "HSE06 ground state, with core levels and field gradients, in VASP (175 atoms): 3,608 s on 16 vCPUs (Intel Xeon)."]}